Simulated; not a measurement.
{"formula": "Mg6IrPd5", "space_group": "Cmmm", "property": "plasma frequency and Fermi velocity", "method": {"name": "r²SCAN", "program": "The DFT code and BoltzTraP2 26.3.1", "known_error": "In our tests on 28 metals, its plasma frequencies missed the measured ones by 13% in the median and were mostly too high, most of all in the magnets Fe and FeSn, at 1.7 and 2.6 times the measured."}, "notes": ["BoltzTraP2 interpolated the bands from 1222 irreducible k-points. The sums over the Fermi surface are at 300 K, without spin–orbit coupling. The plasma frequency is Drude's, unscreened. All electrons are taken to have one mean free path λ, which isn't calculated. Correlations that make electrons heavier are left out."], "values": {"plasma_frequency_eV": 5.44, "rms_fermi_velocity_1e5_m_per_s": 7.6, "resistivity_times_mean_free_path_1e-16_ohm_m2": 14.3, "lowest_plasma_frequency_eV": 4.99, "highest_plasma_frequency_eV": 5.74, "resistivity_times_mean_free_path_along_best_axis_1e-16_ohm_m2": 13.1, "resistivity_times_mean_free_path_along_worst_axis_1e-16_ohm_m2": 16.4}, "structure": {"cell": {"a": 4.439, "b": 13.31, "c": 6.275}, "sites": [["Mg", "4k", 0, 0, 0.2454], ["Mg", "8n", 0, 0.3355, 0.2472], ["Ir", "2b", 0.5, 0, 0], ["Pd", "2c", 0.5, 0, 0.5], ["Pd", "4i", 0, 0.1675, 0], ["Pd", "4j", 0, 0.1689, 0.5]], "relaxed_in": "r²SCAN", "starting_structure": "a calculated one from the Alexandria database"}, "ground_state": {"method": "r²SCAN", "program": "dft", "energy_above_hull_meV_per_atom": 0, "magnetic_order": "none"}, "notes_on_the_results": {"notes": ["The plasma frequency is 5.74 eV along a, 5.55 along b and 4.99 along c, with a root mean square of 5.44. On their own k-mesh, these sums have 0.30 states per eV and atom at the Fermi level.", "The resistivity times λ is 13.1 × 10⁻¹⁶ Ω m² along a, 14.0 along b and 16.4 along c, with a harmonic mean of 14.3."]}, "run_times": {"this_property": ["r²SCAN single point with band energies, 8 runs (12 atoms, 270 k-points): from 12 s (bands at 83 k-points) to 20 s (bands at 611 k-points) on 16 vCPUs (AMD EPYC), summing to 2.2 min.", "BoltzTraP2, band interpolation and Boltzmann transport, 4 runs (12 atoms): from 10 s (6 bands, 83 irreducible k-points) to 16 s (7 bands, 1,222 irreducible k-points) on 4 vCPUs (AMD EPYC), summing to 52 s.", "Together these used 38 vCPU-minutes."]}}